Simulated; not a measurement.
{"formula": "Cu2NiSnS4", "space_group": "C2", "property": "electric field gradients and quadrupole couplings", "method": {"name": "r²SCAN", "program": "our DFT code", "known_error": "In our tests on 74 crystals, none a known magnet or with a U, 83 quadrupole couplings lay typically 10% from the measured ones, but small ones can be far off, and in four salts with nearly degenerate d orbitals Fe's Mössbauer splittings were mostly 1.6 to 3 times too large."}, "notes": ["The gradients are for atoms at rest. Vzz is the tensor's principal value of largest size. A coupling is the size of eQVzz/h, for the isotope's tabulated quadrupole moment Q (Stone, IAEA, INDC(NDS)-0833, 2021). A site's number counts its element's sites in the structure's order.", "Spin–orbit coupling is left out, which can move the gradients at and beside Sn. In our tests it moved some heavy elements' by next to nothing, and Bi's in Bi₂Se₃ by over half.", "The gradient at Ni is less sure than the known error says. In our repeats of gradients over 0.3 × 10²¹ V/m² that passed our other checks, our DFT code's and VASP's sizes differed by over a quarter at 17 of 48 sites of Ni and 12 of 44 of Ir, against 4% of all others.", "The gradients are those of the magnetic state, whose order, uneven filling of the orbitals or slight distortion can give a site a gradient or an asymmetry that the structure's symmetry forbids. Where it makes a site's atoms differ, the largest is given. An NQR line leaves out the hyperfine field of that order, which would split it.", "The remaining notes are on the crystal's structure and ground state.", "Without a U, r²SCAN can turn an insulating sulfide or selenide with moments into a metal, as r²SCAN did GaV₄S₈ in our tests, though most such metals had no gap in HSE06 either.", "r²SCAN can give a metal moments that are too large, or that the real one lacks, and can choose the wrong order."], "caution": "Some of these results are doubtful; see the notes after them.", "structure": {"cell": {"a": 11.862, "b": 5.249, "c": 5.423, "beta": 115.25}, "sites": [["Cu", "4c", 0.2463, 0, 0.2382], ["Ni", "2a", 0, 0.5341, 0], ["Sn", "2b", 0, 0.0143, 0.5], ["S", "4c", 0.1272, 0.2725, 0.8998], ["S", "4c", 0.1348, 0.7337, 0.3816]], "relaxed_in": "r²SCAN", "starting_structure": "a calculated one from the Alexandria database"}, "values": {"sites": {"Cu": {"Vzz_1e21_V_per_m2": -1.5, "asymmetry": 0.51, "Vzz_axis": "at 37° to its shortest bond (to S)", "isotope": "63Cu", "quadrupole_coupling_size_MHz": 7.96, "highest_NQR_line_MHz": 4.15}, "Ni": {"Vzz_1e21_V_per_m2": 6.41, "asymmetry": 0.44, "isotope": "61Ni", "quadrupole_coupling_size_MHz": 25.1, "highest_NQR_line_MHz": 12.9}, "Sn": {"Vzz_1e21_V_per_m2": 2.03, "asymmetry": 0.46}, "S1": {"Vzz_1e21_V_per_m2": 10.9, "asymmetry": 0.37, "isotope": "33S", "quadrupole_coupling_size_MHz": 18.3, "highest_NQR_line_MHz": 9.38}, "S2": {"Vzz_1e21_V_per_m2": 10.4, "asymmetry": 0.1, "isotope": "33S", "quadrupole_coupling_size_MHz": 17.4, "highest_NQR_line_MHz": 8.74}}}, "ground_state": {"method": "r²SCAN", "program": "our DFT code", "energy_above_hull_meV_per_atom": 18, "magnetic_order": "antiferromagnetic"}, "notes_on_the_results": {"notes": ["By Löwdin's projections, Cu's d orbitals hold 9.75 electrons, and dxy + dx²−y² − (dxz + dyz)/2 − dz² is −0.03, with z along the axis of Vzz. These counts move charge from anions to cations, so they compare only between sites with like neighbours, and to about 0.03 electron. A positive imbalance makes Vzz more positive, but uneven p orbitals, which aren't counted, often outweigh it.", "At Ni, Sn, S1 and S2, a coarser mesh of k-points may change the gradient by up to a quarter, or by 0.04 × 10²¹ V/m² where it is small.", "The remaining notes are on the crystal's structure and ground state.", "The crystal's relaxation began in space group I-42m with 8 atoms in the primitive cell, and didn't keep that symmetry."]}, "run_times": {"this_property": ["Our DFT code, r²SCAN single point with electric field gradients, 2 runs (16 atoms, spin-polarised): 2.3 min (320 k-points) and 5.8 min (675 k-points) on 16 vCPUs (Intel Xeon).", "Our DFT code, r²SCAN single point (16 atoms, 320 k-points, spin-polarised): 94 s on 16 vCPUs (AMD EPYC).", "Together these used 2.6 vCPU-hours."]}}